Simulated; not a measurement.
{"formula": "Y2Zn5Sn", "space_group": "Cmcm", "property": "orbital make-up of the electronic states", "method": {"name": "r²SCAN, with Löwdin's projections of the states", "program": "our DFT code", "known_error": "In our tests on 61 crystals, our DFT code and VASP agreed within 0.05 eV on a centre and 1 point on a share nine times in ten, but another choice of orbitals often changes a share by 10 to 60% of itself, and typically moves a centre by 0.1 eV, or by 0.3 for an early metal's d and 0.7 for a metal's p."}, "notes": ["Our DFT code projects the states on free atoms' orbitals, made orthogonal by Löwdin's method, and our own script averages over energy, so counts and shares are approximate.", "A shell's centre is the mean energy of the middle 80% of its filled states, over all its element's atoms, and its marks are the means around their 10% and 90% points. Its count includes its share of the bonds, so a formally empty shell has one too.", "In our tests against measurement (in arXiv:1505.05245 and arXiv:2007.11150), r²SCAN put the d states of Zn and Cd 1.6 to 3.2 eV too high.", "Energies are from the Fermi level, and states are counted down to −17 eV. A shell may have gaps between its marks, so its centre is a mean and needn't be a level. Weight in a distant band can pull a mark far out, and the centre too.", "Densities of states are of both spins, and are converged to about 5%, except beside narrow peaks and in dips. Those at the Fermi level are averaged over about 0.1 eV, so beside a steep edge they take in its tail.", "The rest of the states lies in shells that aren't named, such as most elements' outer s, or in no orbital, as between the atoms. Most metals' empty p shells aren't projected on, so their neighbours' counts and shares take in part of that weight.", "The d shell of Y is wide enough to take in part of the neighbours' states, so its weight in the filled states and at the Fermi level can be too high.", "These states are calculated without spin–orbit coupling, which would split Sn 5p."], "values": {"filled_shells": {"Y 4d": {"electrons_per_atom": 2.6, "centre_eV": -2.1, "lower_mark_eV": -6.5, "upper_mark_eV": -0.4}, "Zn 3d": {"electrons_per_atom": 10.0, "centre_eV": -7.46, "lower_mark_eV": -8.0, "upper_mark_eV": -6.9}, "Sn 5s": {"electrons_per_atom": 1.4, "centre_eV": -7.84, "lower_mark_eV": -9.2, "upper_mark_eV": -4.0}, "Sn 5p": {"electrons_per_atom": 3.6, "centre_eV": -2.52, "lower_mark_eV": -5.4, "upper_mark_eV": -0.8}}, "states_at_the_fermi_level_per_eV_per_atom": 0.34, "mean_states_per_eV_per_atom_in_ranges_from_the_fermi_level": {"−1.5 to 0 eV": 0.49, "−0.3 to 0 eV": 0.33, "0 to 0.3 eV": 0.3, "0 to 1.5 eV": 0.3}, "shares_at_the_fermi_level_percent": {"Y 4d": 58, "Sn 5p": 5, "Zn 3d": 1, "the rest": 35}, "states_at_the_fermi_level_per_eV_per_atom_of_its_element": {"Y 4d": 0.79, "Zn 3d": 0.008, "Sn 5s": 0.006, "Sn 5p": 0.14}}, "structure": {"cell": {"a": 4.305, "b": 16.138, "c": 8.939}, "sites": [["Y", "4a", 0, 0, 0], ["Y", "4c", 0, 0.2023, 0.25], ["Zn", "4c", 0, 0.3902, 0.25], ["Zn", "8f", 0, 0.1868, 0.6089], ["Zn", "8f", 0, 0.3435, 0.5183], ["Sn", "4c", 0, 0.5521, 0.25]], "relaxed_in": "r²SCAN", "starting_structure": "a calculated one from the Alexandria database"}, "ground_state": {"method": "r²SCAN", "program": "our DFT code", "energy_above_hull_meV_per_atom": 0, "magnetic_order": "none"}, "notes_on_the_results": {"notes": ["Within 1.5 eV of the Fermi level the density of states, per eV and atom and averaged over about 0.1 eV, is highest (0.69) at −1.05 eV. It stays above half of that from −1.33 to −0.28 eV. Within 1.5 eV of the Fermi level it is lowest (0.19) at +0.75 eV."]}, "run_times": {"this_property": ["Our DFT code, r²SCAN single point with density of states (16 atoms, 324 k-points, 2,048-point k-mesh for the density of states): 91 s on 16 vCPUs (AMD EPYC)."]}}